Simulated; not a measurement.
{"material": "amorphous SiO₂/largely crystalline HfO₂ with an oxide layer of 50% Ge and 50% Zr", "family": "dipole layers between amorphous silica and largely crystalline hafnia", "design": {"dopant": "Ge", "codopant": "Zr", "share": 50}, "added_cations_1e14_per_cm2": {"Ge": 3.63, "Zr": 3.63}, "method": "Learned potentials made this structure. NEP89 quenched the two films, and PET-MAD relaxed them, and then, with every mass set to 25 u, melted the middle of the stack at 5000 K, held it at 3200 K for 4.5 ps, cooled it to 1400 K in 9 ps and then to 100 K, and relaxed it. r²SCAN at 500 eV (PAW, Γ point, dipole correction) then relaxed it for up to 12 steps, towards 0.12 eV/Å. Atoms tagged 0 stayed where the potentials put them, and those tagged 2 moved as one body. The undoped stacks' and crystalline oxides' values were calculated beforehand in the DFT code, with the same PAW files. A threshold shift is the vacuum step of a blank, which is the same stack with a layer of HfO₂, less this stack's.", "check_against_measurements": "This method missed its check: for six elements, differences between mean shifts were 0.32 V off, where 0.25 was allowed and predicting no change gives 0.44. That supports a large change's direction, and not its size. The other quantities are unchecked. No measured shift was compared for Ge. No measured shift was compared for Zr.", "limits": "There is no silicon channel, gate metal or fixed charge, and the layer was put at the interface by hand. The potentials have no explicit long-range electrostatics. PET-MAD's energies favour large dipoles more than r²SCAN's do, so it probably exaggerates differences between layers. The slab's free faces can set its gap. The melt's height is fixed by an assumed volume for each oxide, which the added thickness mostly repeats.", "note": "This is one small glass. Its step scatters from glass to glass by 0.6 to 1.2 V, depending on the layer, so only the mean of many is a prediction. A state's shares are as the DFT code divides it among the atoms, and another division would give other shares.", "zero_of_the_shifts": "The blank only adds HfO₂ to HfO₂, which should shift nothing, yet its vacuum step lies 0.26 ± 0.05 V from that of the stack with no layer, for an unknown cause. So the zero of these shifts is unsure by about that much, and those from the blank were mostly more negative than the measured ones. This layer's mean shift is negative from the blank and positive from the stack with no layer, so the calculation doesn't show which way it moves a threshold.", "threshold_shift_of_all_cells_V": {"mean": -0.046, "standard_error": 0.062, "cells": 127, "mean_from_the_stack_with_no_layer": 0.218}, "r2SCAN": {"vacuum_step_hafnia_less_silica_eV": -1.229, "slab_gap_eV": 4.042, "highest_filled_state_shares": {"O": 0.96, "Si": 0.0, "Hf": 0.04, "Ge": 0.0, "Zr": 0.0}, "lowest_empty_state_shares": {"O": 0.49, "Si": 0.01, "Hf": 0.07, "Ge": 0.08, "Zr": 0.35}, "threshold_shift_V": -0.33, "largest_force_left_eV_per_angstrom": 0.447, "dopants": {"Ge": {"effective_coordination_number": 3.94, "oxygen_bond_angstrom": 1.753, "share_of_its_oxygens_on_Si": 0.07, "share_of_its_oxygens_on_Hf": 0.6}, "Zr": {"effective_coordination_number": 4.72, "oxygen_bond_angstrom": 2.04, "share_of_its_oxygens_on_Si": 0.5, "share_of_its_oxygens_on_Hf": 0.12}}, "Si_O_Si_bridges": 41, "oxygens_on_one_Si": 14, "O_O_bonds": 0}, "structure_from_the_learned_potentials": {"cell_angstrom": [10.5, 10.5, 29.0], "elements": "O O Si O O O O Si Si O O Si O O O Si O O Si Si Si O O Si O O O Si O O Si Si O O O O O Si Si O O O Si Si O O Si O O Si O O O O O O O O O Si O Si Si O O O O Si Si O O Si O Hf O Hf O Hf Hf O O Hf Hf O O O O Hf O O O O O O O Hf O Hf O Hf O Hf O O Hf O O Hf O O O Hf O Hf O O O O O Hf O O O Hf O O O O Hf Hf O Hf Hf Hf O O O Hf O O O O O Hf O Ge O O O O Zr O Ge O O O Zr O Ge O O Zr Ge O O O Zr O", "tags": "011101000101001110010010000011001100010010101110111010100001101011110111112211121121222211222112111112122111222222221111121112121221121222211222111111111111111111111111", "positions_angstrom": [[2.293, 9.936, 7.058], [10.452, 0.314, 11.56], [7.103, 9.351, 10.646], [2.288, 7.335, 10.812], [10.026, 10.475, 7.263], [7.908, 0.005, 9.742], [7.614, 9.796, 5.954], [3.198, 8.731, 6.464], [0.568, 2.601, 8.531], [3.796, 0.723, 13.168], [9.346, 1.275, 5.166], [2.823, 9.938, 13.239], [1.461, 1.271, 8.539], [9.196, 4.045, 5.298], [6.846, 5.022, 13.285], [6.139, 6.608, 9.596], [4.427, 6.35, 14.933], [6.15, 9.936, 8.11], [1.002, 10.329, 7.958], [6.888, 4.39, 11.788], [3.392, 6.002, 7.34], [3.493, 7.612, 7.616], [0.253, 8.97, 16.471], [0.441, 7.893, 5.663], [5.853, 1.203, 6.148], [0.282, 7.858, 7.305], [1.754, 5.787, 7.406], [6.083, 5.442, 6.605], [7.056, 7.899, 9.95], [5.711, 10.354, 10.581], [0.398, 6.431, 8.115], [9.341, 2.633, 6.087], [6.36, 5.414, 10.645], [3.607, 2.535, 10.108], [2.081, 8.043, 5.392], [0.166, 2.857, 6.989], [4.703, 9.292, 5.982], [3.073, 3.924, 9.492], [6.062, 10.117, 6.494], [10.09, 9.16, 5.082], [5.889, 3.116, 11.879], [6.029, 2.026, 8.609], [4.593, 7.345, 13.689], [9.2, 10.286, 5.858], [0.937, 9.486, 9.356], [1.531, 3.774, 9.06], [0.849, 9.639, 10.967], [9.614, 5.577, 7.52], [0.044, 8.293, 11.462], [3.616, 6.468, 10.96], [9.813, 2.568, 9.6], [6.267, 6.156, 8.048], [6.099, 7.879, 13.638], [4.55, 5.86, 6.139], [2.28, 9.794, 11.713], [10.116, 6.56, 5.152], [7.469, 5.895, 5.832], [5.995, 3.833, 6.609], [8.076, 2.392, 7.067], [6.416, 0.556, 9.245], [3.578, 8.589, 13.696], [9.087, 5.544, 5.943], [9.325, 2.829, 11.143], [3.85, 4.76, 8.31], [0.685, 5.854, 12.297], [1.574, 10.036, 14.308], [4.618, 7.073, 9.872], [0.759, 6.906, 11.106], [6.465, 2.39, 7.091], [8.324, 1.777, 11.877], [0.206, 6.365, 9.684], [0.171, 9.816, 15.081], [6.748, 4.497, 20.175], [8.168, 0.733, 19.792], [4.736, 0.582, 21.908], [8.228, 1.843, 23.487], [1.394, 10.163, 18.288], [3.085, 3.363, 18.667], [4.583, 5.722, 16.745], [6.474, 2.994, 23.916], [8.448, 2.133, 17.818], [10.312, 8.893, 18.532], [9.974, 4.429, 22.385], [3.099, 2.049, 20.21], [4.735, 5.831, 21.903], [9.981, 0.553, 23.861], [1.224, 0.587, 21.904], [4.73, 7.091, 23.484], [8.272, 3.32, 15.001], [7.586, 0.062, 14.493], [9.983, 8.244, 23.914], [8.231, 8.559, 22.101], [4.732, 8.558, 22.096], [6.535, 9.969, 20.324], [1.259, 2.503, 18.33], [4.728, 1.843, 23.487], [2.91, 4.524, 16.795], [8.094, 5.984, 19.801], [10.059, 9.959, 20.221], [6.69, 3.536, 18.373], [3.149, 4.934, 10.754], [1.225, 1.844, 23.486], [2.585, 4.78, 19.997], [1.224, 3.311, 22.095], [1.227, 7.094, 23.481], [3.044, 9.998, 20.273], [1.552, 7.674, 18.73], [9.95, 3.378, 18.6], [6.484, 0.553, 23.859], [4.727, 3.305, 22.092], [2.977, 5.802, 23.846], [9.98, 9.681, 22.388], [8.223, 5.837, 21.904], [2.976, 4.424, 22.382], [8.225, 3.31, 22.097], [1.219, 5.834, 21.901], [9.984, 0.794, 15.262], [6.468, 1.88, 19.529], [6.857, 7.33, 19.037], [2.549, 8.5, 17.103], [3.618, 9.971, 16.15], [2.978, 8.241, 23.912], [4.044, 1.549, 18.028], [4.705, 0.57, 19.861], [8.409, 4.168, 11.25], [6.478, 5.802, 23.86], [5.403, 9.913, 18.155], [6.478, 8.243, 23.918], [4.117, 2.325, 12.023], [6.483, 9.677, 22.39], [8.236, 0.586, 21.906], [1.384, 0.903, 19.833], [1.036, 6.054, 19.784], [6.476, 4.428, 22.387], [9.722, 7.213, 19.546], [9.975, 2.995, 23.914], [2.978, 0.552, 23.855], [8.229, 7.091, 23.488], [2.977, 2.993, 23.912], [6.377, 4.755, 16.302], [9.978, 4.678, 20.234], [1.23, 8.561, 22.09], [9.974, 5.803, 23.856], [2.981, 9.677, 22.387], [9.647, 9.007, 14.099], [7.499, 4.906, 14.907], [0.575, 5.12, 17.928], [0.11, 2.996, 12.129], [0.625, 4.463, 15.115], [9.882, 1.936, 19.992], [7.696, 8.287, 14.637], [1.88, 6.96, 16.007], [4.795, 0.513, 16.816], [4.867, 4.277, 18.292], [8.317, 9.756, 18.283], [6.878, 8.423, 16.428], [8.899, 0.16, 12.783], [4.255, 6.445, 12.411], [6.784, 8.783, 18.121], [4.112, 7.402, 17.621], [7.752, 9.209, 12.1], [8.115, 1.529, 15.755], [1.389, 5.348, 16.363], [6.12, 1.518, 16.344], [8.349, 4.716, 18.212], [8.364, 6.405, 15.028], [1.174, 4.192, 13.197], [2.975, 3.47, 13.097]]}, "structure_after_r2SCAN": {"cell_angstrom": [10.5, 10.5, 29.0], "elements": "O O Si O O O O Si Si O O Si O O O Si O O Si Si Si O O Si O O O Si O O Si Si O O O O O Si Si O O O Si Si O O Si O O Si O O O O O O O O O Si O Si Si O O O O Si Si O O Si O Hf O Hf O Hf Hf O O Hf Hf O O O O Hf O O O O O O O Hf O Hf O Hf O Hf O O Hf O O Hf O O O Hf O Hf O O O O O Hf O O O Hf O O O O Hf Hf O Hf Hf Hf O O O Hf O O O O O Hf O Ge O O O O Zr O Ge O O O Zr O Ge O O Zr Ge O O O Zr O", "tags": "011101000101001110010010000011001100010010101110111010100001101011110111112211121121222211222112111112122111222222221111121112121221121222211222111111111111111111111111", "positions_angstrom": [[2.293, 9.936, 7.058], [10.702, 0.428, 11.364], [7.346, 9.459, 10.666], [2.287, 7.169, 10.793], [10.026, 10.475, 7.263], [8.044, -0.014, 9.557], [7.614, 9.796, 5.954], [3.198, 8.731, 6.464], [0.568, 2.601, 8.531], [3.97, 1.031, 12.857], [9.346, 1.275, 5.166], [3.061, 10.222, 13.105], [1.461, 1.271, 8.539], [9.196, 4.045, 5.298], [7.043, 5.552, 13.217], [6.177, 6.75, 9.562], [4.942, 6.763, 14.803], [6.15, 9.936, 8.11], [1.002, 10.329, 7.958], [6.896, 4.71, 11.84], [3.392, 6.002, 7.34], [3.493, 7.612, 7.616], [0.686, 9.72, 16.391], [0.441, 7.893, 5.663], [5.853, 1.203, 6.148], [0.282, 7.858, 7.305], [1.754, 5.787, 7.406], [6.083, 5.442, 6.605], [7.172, 7.948, 10.062], [5.927, 10.372, 10.622], [0.398, 6.431, 8.115], [9.341, 2.633, 6.087], [6.29, 5.534, 10.604], [3.698, 2.569, 10.126], [2.081, 8.043, 5.392], [0.166, 2.857, 6.989], [4.703, 9.292, 5.982], [3.128, 3.945, 9.515], [6.062, 10.117, 6.494], [10.09, 9.16, 5.082], [5.869, 3.509, 12.184], [6.029, 2.026, 8.609], [4.894, 7.764, 13.562], [9.2, 10.286, 5.858], [1.033, 9.429, 9.324], [1.578, 3.749, 9.128], [0.997, 9.615, 10.935], [9.614, 5.577, 7.52], [0.174, 8.304, 11.503], [3.736, 6.534, 10.951], [9.794, 2.78, 9.53], [6.267, 6.156, 8.048], [6.339, 8.423, 13.4], [4.55, 5.86, 6.139], [2.436, 9.736, 11.688], [10.116, 6.56, 5.152], [7.469, 5.895, 5.832], [5.995, 3.833, 6.609], [8.076, 2.392, 7.067], [6.501, 0.553, 9.23], [3.852, 8.982, 13.778], [9.087, 5.544, 5.943], [9.143, 3.033, 10.985], [3.85, 4.76, 8.31], [0.53, 5.735, 12.262], [1.937, 10.572, 14.237], [4.645, 7.212, 9.811], [0.742, 6.852, 11.119], [6.465, 2.39, 7.091], [8.064, 1.888, 11.342], [0.158, 6.38, 9.683], [0.507, 10.502, 14.983], [7.381, 5.461, 20.08], [8.753, 1.63, 19.684], [5.35, 1.565, 21.808], [8.842, 2.826, 23.387], [1.919, 11.083, 18.144], [3.694, 4.259, 18.64], [5.182, 6.476, 16.66], [7.088, 3.978, 23.816], [9.009, 3.107, 17.582], [10.9, 9.8, 18.44], [10.588, 5.412, 22.285], [3.718, 2.952, 20.136], [5.349, 6.814, 21.803], [10.595, 1.536, 23.762], [1.838, 1.57, 21.804], [5.344, 8.074, 23.384], [8.938, 4.071, 14.624], [8.021, 0.859, 14.296], [10.597, 9.227, 23.814], [8.845, 9.542, 22.001], [5.346, 9.541, 21.996], [7.133, 10.92, 20.231], [1.876, 3.411, 18.282], [5.342, 2.827, 23.387], [3.487, 5.338, 16.728], [8.749, 6.925, 19.701], [10.636, 10.915, 20.112], [7.336, 4.47, 18.305], [3.451, 4.912, 10.829], [1.839, 2.827, 23.386], [3.226, 5.719, 19.931], [1.838, 4.294, 21.995], [1.841, 8.078, 23.381], [3.636, 10.925, 20.157], [2.153, 8.572, 18.519], [10.552, 4.298, 18.453], [7.098, 1.536, 23.759], [5.341, 4.288, 21.992], [3.591, 6.785, 23.747], [10.594, 10.664, 22.288], [8.837, 6.82, 21.804], [3.59, 5.408, 22.282], [8.839, 4.293, 21.997], [1.833, 6.818, 21.801], [10.448, 1.539, 15.171], [7.081, 2.798, 19.4], [7.514, 8.242, 18.847], [3.019, 9.274, 16.788], [4.11, 10.838, 16.0], [3.592, 9.224, 23.813], [4.627, 2.407, 17.929], [5.314, 1.464, 19.752], [8.387, 4.421, 11.232], [7.092, 6.785, 23.76], [5.999, 10.758, 18.016], [7.092, 9.226, 23.818], [4.045, 2.798, 12.062], [7.097, 10.66, 22.29], [8.85, 1.569, 21.806], [1.978, 1.806, 19.706], [1.667, 6.985, 19.674], [7.09, 5.411, 22.287], [10.375, 8.161, 19.533], [10.589, 3.978, 23.814], [3.592, 1.535, 23.755], [8.843, 8.074, 23.388], [3.591, 3.976, 23.812], [7.005, 5.42, 16.208], [10.601, 5.616, 20.127], [1.844, 9.544, 21.99], [10.588, 6.786, 23.757], [3.595, 10.66, 22.288], [9.971, 9.714, 14.021], [7.947, 5.573, 14.707], [1.218, 6.019, 17.883], [-0.326, 2.857, 12.299], [0.96, 5.031, 15.328], [10.414, 2.885, 19.84], [8.005, 8.957, 14.311], [2.291, 7.693, 15.757], [5.299, 1.334, 16.706], [5.481, 5.149, 18.232], [8.886, 10.668, 18.106], [7.412, 9.223, 16.193], [9.184, 0.786, 12.563], [4.39, 6.804, 12.373], [7.396, 9.655, 17.87], [4.619, 8.23, 17.272], [8.156, 9.568, 12.07], [8.581, 2.316, 15.578], [1.941, 6.092, 16.254], [6.628, 2.282, 16.132], [8.982, 5.676, 18.113], [8.725, 7.112, 14.673], [0.737, 4.197, 13.452], [2.517, 3.589, 13.103]]}, "run_times": ["melt and quench of 2 cells with the learned potential PET-MAD, 64 runs (168 atoms): 2,109 to 6,136 s each on 4 vCPUs (AMD EPYC, Intel Xeon).", "r²SCAN relaxation, 128 runs (168 atoms): 109 to 1,569 s each on 16 vCPUs (AMD EPYC, Intel Xeon).", "HSE06 single point, 4 runs (168 atoms): 424 to 1,477 s each on 16 vCPUs (AMD EPYC, Intel Xeon)."]}